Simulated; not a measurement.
{"formula": "Ac2Zn6Si3", "space_group": "P-62m", "property": "plasma frequency and Fermi velocity", "method": {"name": "r²SCAN", "program": "The DFT code and BoltzTraP2 26.3.1", "known_error": "In our tests on 28 metals, its plasma frequencies missed the measured ones by 13% in the median and were mostly too high, most of all in the magnets Fe and FeSn, at 1.7 and 2.6 times the measured."}, "notes": ["BoltzTraP2 interpolated the bands from 1342 irreducible k-points. The sums over the Fermi surface are at 300 K, without spin–orbit coupling. The plasma frequency is Drude's, unscreened. All electrons are taken to have one mean free path λ, which isn't calculated. Correlations that make electrons heavier are left out."], "caution": "Some of these results are doubtful; see the notes after them.", "structure": {"cell": {"a": 7.706, "c": 4.208}, "sites": [["Ac", "2c", "1/3", "2/3", 0], ["Zn", "3f", 0.1867, 0, 0], ["Zn", "3g", 0.7033, 0, 0.5], ["Si", "3g", 0.3636, 0, 0.5]], "relaxed_in": "r²SCAN", "starting_structure": "a calculated one from the Open Quantum Materials Database"}, "values": {"plasma_frequency_eV": 1.3, "rms_fermi_velocity_1e5_m_per_s": 3.43, "resistivity_times_mean_free_path_1e-16_ohm_m2": 118, "lowest_plasma_frequency_eV": 1.17, "highest_plasma_frequency_eV": 1.52, "resistivity_times_mean_free_path_along_best_axis_1e-16_ohm_m2": 91.2, "resistivity_times_mean_free_path_along_worst_axis_1e-16_ohm_m2": 139}, "ground_state": {"method": "r²SCAN", "program": "dft", "energy_above_hull_meV_per_atom": 12, "magnetic_order": "none"}, "notes_on_the_results": {"notes": ["The plasma frequency is 1.17 eV in the ab plane and 1.52 along c, with a root mean square of 1.30. On their own k-mesh, these sums have 0.11 states per eV and atom at the Fermi level.", "The resistivity times λ is 139 × 10⁻¹⁶ Ω m² in the ab plane and 91.2 along c, with a harmonic mean of 118.", "In this method it has few carriers, whose number rests on a slight overlap of the bands, so these figures are only rough."]}, "run_times": {"this_property": ["r²SCAN single point with band energies (11 atoms, 250 k-points, bands at 42 k-points): 65 s on 4 vCPUs (Intel Xeon).", "r²SCAN single point with band energies, 8 runs (11 atoms, 250 k-points): from 16 s (bands at 228 k-points) to 4.9 min (bands at 1,342 k-points) on 16 vCPUs, summing to 11 min.", "BoltzTraP2, band interpolation and Boltzmann transport, 5 runs (11 atoms): from 4 s (3 bands, 42 irreducible k-points) to 26 s (4 bands, 1,342 irreducible k-points) on 4 vCPUs (AMD EPYC), summing to 44 s.", "Together these used 2.9 vCPU-hours."]}}